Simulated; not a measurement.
{"formula": "Pd4PtCu3", "space_group": "Pmma", "property": "Bader charges", "method": {"name": "r²SCAN, with Bader's analysis of the density", "program": "our DFT code", "known_error": "In our tests on over 100 crystals, our DFT code's and VASP's mean charges of an element differed by 0.01 e in the median, and by about 0.3 e at most, in perchlorates, where our DFT code's match a calculation with all the electrons."}, "notes": ["Sites are numbered by element in the order of the structure's list, and are given only where an element's atoms differ by 0.05 e or more.", "A Bader charge is not an oxidation state: in a salt it's usually smaller, and in an alloy it also counts how the atoms share the space.", "Our own script averages the atoms' charges, and gives any maximum of the density on a bond between two like atoms of a non-metal or metalloid to those atoms.", "Electrons between the atoms, as in an electride, count as an atom's unless the density has a maximum there.", "The values leave out spin–orbit coupling."], "structure": {"cell": {"a": 8.845, "b": 5.391, "c": 4.635}, "sites": [["Pd", "4g", 0, 0.2539, 0], ["Pd", "4k", 0.25, 0.2524, 0.3445], ["Pt", "2c", 0, 0, 0.5], ["Cu", "2d", 0, 0.5, 0.5], ["Cu", "2e", 0.25, 0, 0.8366], ["Cu", "2f", 0.25, 0.5, 0.8397]], "relaxed_in": "r²SCAN", "starting_structure": "a calculated one from the Alexandria database"}, "values": {"mean_charges_e": {"Pd": -0.13, "Pt": -0.33, "Cu": 0.28}, "charges_of_unlike_sites_e": {"Cu1": 0.28, "Cu2": 0.31, "Cu3": 0.26}, "mean_basin_volumes_Å3": {"Pd": 15.1, "Pt": 16.7, "Cu": 11.2}}, "ground_state": {"method": "r²SCAN", "program": "our DFT code", "energy_above_hull_meV_per_atom": 24, "magnetic_order": "none"}, "run_times": {"this_property": ["Our DFT code, r²SCAN single point with Bader charges (16 atoms, 392 k-points): 52 s on 16 vCPUs (Intel Xeon)."]}}